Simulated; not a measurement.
{"formula": "BaGd2ZnO5", "space_group": "Pnma", "property": "a calculation that gave no result", "of": {"calculation": "magnetocrystalline anisotropy", "settings": {"functional": "r2SCAN", "self-consistent": true}}, "method": {"name": "magnetocrystalline anisotropy, for the crystal as relaxed in r²SCAN", "program": "dft"}, "notes": ["The remaining notes are on the crystal's structure and ground state.", "The gap in r²SCAN is typically 20 to 30% too narrow, by our tests.", "r²SCAN can choose the wrong magnetic order, or give one to a crystal that really has none."], "caution": "The crystal's structure or ground state is in some doubt; see the notes after the results.", "structure": {"cell": {"a": 12.468, "b": 5.768, "c": 7.15}, "sites": [["Ba", "4c", 0.0998, 0.25, 0.0764], ["Gd", "4c", 0.2075, 0.25, 0.6189], ["Gd", "4c", 0.4254, 0.25, 0.8987], ["Zn", "4c", 0.3498, 0.25, 0.3087], ["O", "4c", 0.4006, 0.25, 0.5699], ["O", "8d", 0.0654, 0.5049, 0.668], ["O", "8d", 0.2248, 0.0035, 0.3551]], "relaxed_in": "r²SCAN", "starting_structure": "a measured one from the Crystallography Open Database"}, "ground_state": {"method": "r²SCAN", "program": "dft", "energy_above_hull_meV_per_atom": 0, "magnetic_order": "antiferromagnetic", "kind_of_order_is_decided_in_this_method": false}, "notes_on_the_results": {"notes": ["The anisotropy is not settled, since the spins' response to spin–orbit coupling comes out unstable. An unstable response may be the method's fault, or the calculated collinear order may be no minimum.", "The remaining notes are on the crystal's structure and ground state.", "The magnetic order is undecided, since the lowest states are too close to rank with confidence."]}, "run_times": {"this_calculation": ["r²SCAN single point with force-theorem magnetic anisotropy, stopped by an error, 3 runs (36 atoms, 16 k-points, spin-polarised): 3.0 to 4.3 min each on 16 vCPUs (AMD EPYC), summing to 11 min."]}}